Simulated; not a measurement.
{"formula": "Cu2ZnSi0.875Ge0.125S4", "space_group": "Pmn2_1", "property": "random alloy", "of": {"alloy": "Cu2ZnSi1-xGexS4", "x": 0.125}, "method": {"name": "r²SCAN on a special quasirandom cell of 128 atoms, at 0 K and without the entropy of mixing; the gap is HSE06's without spin–orbit coupling, self-consistent on one k-point, plus what a dense mesh adds in the end members, and with degenerate band edges averaged", "program": "The DFT code, and icet 4.0 for the arrangement", "known_error": "In our tests on 80 compounds of Cu or Ag, HSE06 missed the measured gap by 0.35 eV on average, and was usually too narrow."}, "notes": ["A point with no name holds a band edge of an end member, and in the alloy may lie on a valley's slope.", "In our tests two codes' mixing energies differed by up to 1.3 meV per atom, which here would be 0.10 eV in the interaction parameter.", "The cell holds only 2 Ge atoms, so it is a rough stand-in for a random alloy, above all for the bowing.", "The distances are means over each shared site's 4 nearest atoms.", "Coordinates of k are in the reciprocal axes of the conventional cell."], "structure": {"cell": {"a": 7.327, "b": 6.417, "c": 6.124}, "sites": [["Cu", "4b", 0.2483, 0.1715, 0], ["Zn", "2a", 0, 0.3476, 0.4908], [{"Si": 0.875, "Ge": 0.125}, "2a", 0, 0.6697, 0.99], ["S", "2a", 0, 0.3533, 0.8735], ["S", "2a", 0, 0.6802, 0.3424], ["S", "4b", 0.2379, 0.8343, 0.8707]], "relaxed_in": "r²SCAN", "starting_structure": "one between the relaxed Cu2ZnSiS4 and Cu2ZnGeS4, both begun in the structure of Cu2ZnSiS4, which is a measured one from the Crystallography Open Database"}, "values": {"band_gap_eV": 2.42, "band_gap_with_spin_orbit_eV": 2.42, "gap_type": "direct", "valence_top_at": "Γ", "conduction_bottom_at": "Γ", "gaps_to_the_conduction_edge_at_other_points_eV": {"near k = (0, 0, 0.4)": 2.93, "near k = (0, 0.5, 0.34)": 3.06}, "bowing_at_this_x_eV": 1.25, "end_members_gaps_in_this_structure_eV": {"Cu2ZnSiS4": 2.67, "Cu2ZnGeS4": 1.78}, "mixing_energy_meV_per_atom": 0.4, "interaction_parameter_eV_per_shared_site": 0.029, "formation_energy_eV_per_atom": -0.663, "density_g_per_cm3": 4.09, "volume_Å3_per_atom": 17.99, "volume_above_vegards_law_percent": 0.0, "mean_nearest_neighbour_distances_Å": {"Si–S": 2.15, "Ge–S": 2.24}}, "ground_state": {"method": "r²SCAN", "program": "dft", "energy_above_hull_meV_per_atom": 2}, "notes_on_the_results": {"notes": ["The structure is the supercell's average, in Cu2ZnSiS4's symmetry, and the atoms lie up to 0.09 Å from its sites. A learned potential took the relaxation's first steps, and DFT finished it.", "The formation energy is relative to fcc Cu, hcp Zn, diamond Si, diamond Ge and orthorhombic S₈."]}, "run_times": {"this_property": ["r²SCAN single point, 2 runs (16 atoms): 17 s (150 k-points) and 30 s (36 k-points, spin-polarised) on 4 vCPUs (AMD EPYC).", "r²SCAN relaxation (16 atoms, 36 k-points, 4 steps): 11 s on 4 vCPUs (AMD EPYC).", "r²SCAN single point with band energies (16 atoms, 36 k-points, bands at 72 k-points): 8 s on 16 vCPUs (AMD EPYC).", "r²SCAN single point with band energies (16 atoms, 36 k-points, bands at 4 k-points): 16 s on 4 vCPUs (AMD EPYC).", "The learned potential PET-MAD, first guess at the structure, which DFT may not use (16 atoms): 13 s on 4 vCPUs (AMD EPYC).", "r²SCAN single point, 5 runs (16 atoms): from 23 s (64 k-points) to 36 s (192 k-points) on 4 vCPUs (AMD EPYC), summing to 2.3 min.", "r²SCAN relaxation, 2 runs: 15 s (16 atoms, 72 k-points, 5 steps) and 2.3 min (128 atoms, 2×2×2 k-mesh, 4 steps) on 16 vCPUs (AMD EPYC).", "r²SCAN single point with band energies, 2 runs: 25 s (16 atoms, 96 k-points, bands at 95 k-points) and 44 s (128 atoms, 1 k-point, bands at 3 k-points) on 16 vCPUs (AMD EPYC).", "r²SCAN single point with band energies, 3 runs (16 atoms): from 9 s (8 k-points, bands at 3 k-points) to 22 s (96 k-points, bands at 4 k-points) on 4 vCPUs (AMD EPYC), summing to 41 s.", "The learned potential PET-MAD, relaxations of the shaken end members, with the choice of their supercell (128 atoms): 53 s on 4 vCPUs (AMD EPYC).", "HSE06 single point with band energies, 4 runs (16 atoms, bands at 3 k-points): from 32 s (8 k-points) to 40 s (36 k-points) on 16 vCPUs, summing to 2.5 min.", "icet and the learned potential PET-MAD, search for a special quasirandom structure, and its relaxation to start DFT from (128 atoms): 46 s on 4 vCPUs (AMD EPYC).", "r²SCAN+SOC single point with band energies, 2 runs (16 atoms, 8 k-points, bands at 3 k-points): 31 to 34 s each on 4 vCPUs (AMD EPYC).", "HSE06 single point with unfolded bands (128 atoms, 1 k-point, bands at 3 k-points): 39 min on 32 vCPUs (AMD EPYC).", "Together these used 23 vCPU-hours.", "Its runs, timed or not, include those on its pure end members."]}}